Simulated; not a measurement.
{"formula": "La8RuPd2", "space_group": "C2/m", "property": "plasma frequency and Fermi velocity", "method": {"name": "r²SCAN", "program": "The DFT code and BoltzTraP2 26.3.1", "known_error": "In our tests on 28 metals, its plasma frequencies missed the measured ones by 13% in the median and were mostly too high, most of all in the magnets Fe and FeSn, at 1.7 and 2.6 times the measured."}, "notes": ["BoltzTraP2 interpolated the bands from 3597 irreducible k-points. The sums over the Fermi surface are at 300 K, without spin–orbit coupling. The plasma frequency is Drude's, unscreened. All electrons are taken to have one mean free path λ, which isn't calculated. Correlations that make electrons heavier are left out.", "These are the figures of the magnetic order that is given, and can change much with that order."], "caution": "The crystal's structure or ground state is in some doubt; see the notes after the results.", "structure": {"cell": {"a": 19.207, "b": 4.041, "c": 9.255, "beta": 93.67}, "sites": [["La", "4i", 0.0946, 0, 0.5334], ["La", "4i", 0.1493, 0, 0.9767], ["La", "4i", 0.2765, 0, 0.6648], ["La", "4i", 0.4888, 0, 0.793], ["Ru", "2a", 0, 0, 0], ["Pd", "4i", 0.333, 0, 0.2649]], "relaxed_in": "r²SCAN", "starting_structure": "a calculated one from the Alexandria database"}, "values": {"plasma_frequency_eV": 2.18, "rms_fermi_velocity_1e5_m_per_s": 2.49, "resistivity_times_mean_free_path_1e-16_ohm_m2": 27.5, "lowest_plasma_frequency_eV": 2.04, "highest_plasma_frequency_eV": 2.34, "resistivity_times_mean_free_path_along_best_axis_1e-16_ohm_m2": 23.8, "resistivity_times_mean_free_path_along_worst_axis_1e-16_ohm_m2": 31.3, "spin_polarisation_of_current_percent": 11}, "ground_state": {"method": "r²SCAN", "program": "dft", "energy_above_hull_meV_per_atom": 51, "magnetic_order": "ferromagnetic", "kind_of_order_is_decided_in_this_method": false}, "notes_on_the_results": {"notes": ["The plasma frequency is 2.34 eV along b, 2.15 at 12° from a and 2.04 at 12° from the normal to the ab plane, with a root mean square of 2.18.", "The resistivity times λ is 23.8 × 10⁻¹⁶ Ω m² along b, 28.3 at 18° from a and 31.3 at 18° from the normal to the ab plane, with a harmonic mean of 27.5.", "The mean plasma frequency is 1.63 eV for the majority spin and 1.45 eV for the minority spin, which add in squares. In these sums the two spins have 0.57 and 0.38 states per eV and atom, with root-mean-square velocities of 2.40 and 2.63 × 10⁵ m/s. With one relaxation time, the current's spin polarisation is 11%, in favour of the majority spin.", "The remaining notes are on the crystal's structure and ground state.", "The magnetic order is undecided, since a rougher run with opposed spins, which are slight within the atomic spheres, ended near or below parallel spins and wasn't followed up. DFT often gives a metal weak moments that the real one lacks, so this one's may not be real."]}, "run_times": {"this_property": ["r²SCAN single point with band energies, 15 runs (11 atoms, 240 k-points, spin-polarised): from 91 s (bands at 69 k-points) to 2.7 min (bands at 639 k-points) on 16 vCPUs (AMD EPYC), summing to 31 min.", "BoltzTraP2, band interpolation and Boltzmann transport, 4 runs (11 atoms, 17 bands): from 4 s (69 irreducible k-points) to 11 s (1,278 irreducible k-points) on 4 vCPUs (AMD EPYC), summing to 26 s.", "BoltzTraP2, band interpolation and Boltzmann transport (11 atoms, 17 bands, 3,597 irreducible k-points): 47 s on 32 vCPUs (AMD EPYC).", "Together these used 8.8 vCPU-hours."]}}